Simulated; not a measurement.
{"formula": "HgTcO4Cl", "space_group": "C2/m", "property": "effective masses", "method": {"name": "r²SCAN+rVV10 without spin–orbit coupling or phonons, as the bare bands' conductivity masses, averaged over each edge's carriers at 300 K", "program": "The DFT code and BoltzTraP2 26.3.1"}, "notes": ["A carrier's mass is the harmonic mean over directions.", "The distance to the next band is the least at one k-point, among the states within 0.1 eV of the edge.", "Spin–orbit coupling on its heavy atoms can change the masses markedly.", "Values are capped at 50 mₑ. A heavier mass is only rough, and the interpolation's noise can make it far too light.", "Coordinates of k are in the reciprocal axes of the conventional cell.", "The remaining notes are on the crystal's structure and ground state.", "In a crystal of molecules, the gap in r²SCAN+rVV10 was typically 35 to 45% narrower than by G₀W₀ in our tests."], "values": {"electron_mass_mₑ": 3.5, "electron_masses_by_direction_mₑ": {"at 7° from a": 2.0, "at 7° from the normal to the ab plane": 4.8, "along b": 6.9}, "electron_density_of_states_mass_mₑ": 5.6, "effective_density_of_conduction_states_at_300_K_per_cm3": 3.4e+20, "conduction_bottom_at": "zone-boundary point k = (1, 0, −0.5)", "distance_to_the_next_conduction_band_eV": 0.26, "hole_mass_mₑ": 3.4, "hole_masses_by_direction_mₑ": {"at 9° from c": 1.4, "at 9° from the normal to the bc plane": 6.9, "along b": "over 50"}, "hole_density_of_states_mass_mₑ": 6.9, "effective_density_of_valence_states_at_300_K_per_cm3": 4.6e+20, "valence_top_at": "Γ", "distance_to_the_next_valence_band_eV": 0.08}, "structure": {"cell": {"a": 10.876, "b": 7.494, "c": 7.415, "beta": 119.59}, "sites": [["Hg", "4i", 0.2004, 0, 0.1318], ["Tc", "4i", 0.3813, 0, 0.7007], ["O", "4i", 0.354, 0, 0.4483], ["O", "4i", 0.4398, 0, 0.1341], ["O", "8j", 0.1948, 0.3152, 0.2638], ["Cl", "4i", 0.0422, 0, 0.7788]], "relaxed_in": "r²SCAN+rVV10", "starting_structure": "a calculated one from the Alexandria database"}, "ground_state": {"method": "r²SCAN+rVV10", "program": "dft", "energy_above_hull_meV_per_atom": 4, "magnetic_order": "none"}, "notes_on_the_results": {"notes": ["Holes, whose edge lies at Γ: 1.40 mₑ at 9° from c, 6.93 at 9° from the normal to the bc plane and 76 along b, with a harmonic mean of 3.45. Their density-of-states mass, with all bands and valleys, is 6.91 mₑ. At the edge's own wavevector, the next band lies 0.26 eV lower. Among the states within 0.1 eV of the edge, that vertical distance falls to about 0.08 eV."], "on_the_method": {"known_error": "We have no test on crystals of molecules or on bands as narrow as its electrons' and holes', whose masses depend strongly on the functional, and whose real carriers often hop as small polarons."}}, "run_times": {"this_property": ["r²SCAN+rVV10 single point with band energies, 5 runs (14 atoms, 36 k-points): from 12 s (bands at 293 k-points) to 47 s (bands at 320 k-points) on 16 vCPUs, summing to 1.8 min.", "r²SCAN+rVV10 single point with band energies (14 atoms, 36 k-points, bands at 1 k-point): 9 s on 4 vCPUs (Intel Xeon).", "BoltzTraP2, band interpolation and Boltzmann transport (14 atoms, 7 bands, 575 irreducible k-points): 9 s on 4 vCPUs (Intel Xeon).", "Together these used 30 vCPU-minutes."]}}